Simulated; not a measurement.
{"step": "Si3H8* → SiH3SiH2* + SiH3*", "covered_by": "W*, 23 in the cell, or 18.5 a nm²", "face": "tetragonal WSi₂(112)", "about": "Part of a network of reactions for the thermal atomic layer deposition of WSi2 on itself. The slab was cut from the crystal at rev-vdW-DF2's lattice (a = 3.226, c = 7.858 Å), and is 8.4 Å thick, with its lowest 57% of atoms held and Si outermost. In rev-vdW-DF2 it had the lowest surface energy of 19 endings of 9 low-index faces that aren't polar, each in its smallest cell, at chemical potentials midway between those of the film's equilibria with its two neighbouring solids. In rev-vdW-DF2's tests of this slab with Cl, CO and an adatom, a finer k-mesh than the energies' moved an energy of adsorption by up to 0.005 eV (0.3%), a wider cell (where the site was the same) by 0.04 eV (2.4%), and more held layers by 0.09 eV (5.5%), where the percentages are of those energies' mean size. Its outer atoms shift off their symmetric places, in patterns that lie within 0.02 eV a cell of one another. The film is taken to be this form of the crystal, though it may grow in another, or be amorphous.", "method": "Plane-wave PAW DFT in our DFT code. rev-vdW-DF2 made the structures and vibrations, from starts that learned potentials proposed, and r²SCAN+rVV10, optB88-vdW and RPBE are single points on those structures. optB88-vdW is close kin to rev-vdW-DF2, so their agreement shows little. RPBE has no dispersion, so it binds large fragments too weakly, to the slab and to each other. A star marks what is adsorbed. Energies are electronic, with no zero-point energy unless they say so. PET-MAD ran with D3 dispersion. The slab is W24Si60, with its lowest 48 atoms held, in a cell of 1.24 nm² by 27.5 Å, with a dipole correction. Its k-mesh is 2×2 shifted for structures and 3×3 for energies, which are extrapolated from a Gaussian smearing of 0.2 eV. Each energy had a search for lower electronic states. rev-vdW-DF2's also tested for a magnet, and the other methods have spin only where it found one. In a bond or a structure the slab's atoms are marked (s) and the layer's (l), and z is from the slab's highest atom under the layer alone. Atoms count as bonded within 1.22 times the sum of their covalent radii plus 0.1 Å, and hollows of different stacking aren't told apart. Wavenumbers are with the slab held still, so by the reduced mass the stretch of a bond to one of its atoms is too low, by up to about half where that atom is much the lighter. The layer is held still too, so the stretch of a heavy atom's bond to one of its light atoms can be several times too low. The layer serves as the surface. Its atoms stay near their places in the lowest arrangement found in which all touch the slab, and none of the slab's moves by over about 1.8 Å. Each energy is taken against that layer alone. Whatever the equation names is added to the whole layer. Whether such a layer would form, or last at a process's temperature, isn't tested here. Each reactant and product is at its lowest found, in a cell of its own with the whole layer.", "the_layer_alone_in_rev-vdW-DF2": {"copies_by_their_bonds": {"W to 1 Si": 8, "W to 5 Si and 2 W": 5, "W to 2 Si": 4, "W to 3 Si and 1 W": 3, "W to 2 Si and 1 W": 2, "W to 5 Si and 1 W": 1}, "contacts_of_bonding_length_between_copies": {"W–W": 73}}, "search": "The learned potential PET-MAD began 18 scans and 40 guesses with the bonds half made, and refined the lowest. DFT tried 2 of its lowest paths, and a lower one may exist. Moves between sites are taken to be faster than the step.", "known_errors": ["Against 15 barriers of small molecules on Ru, Rh, Ir and NiAl, derived from measurements (three are those of functionals that match molecular beams, one of them RPBE), the mean absolute error was 0.41 eV (46% of the mean size) in rev-vdW-DF2, 0.50 (55%) in r²SCAN+rVV10, 0.35 (39%) in optB88-vdW and 0.16 (18%) in RPBE. On average rev-vdW-DF2 put the 7 from the gas 0.56 eV (77%) too low, the 5 splittings on the surface 0.29 eV (31%) too low and the 3 recombinations 0.28 eV (22%) too high. In rev-vdW-DF2, 29 differences between them of over 0.2 eV (0.87 on average) were 58% off, and 86% had the right sign. So rev-vdW-DF2 missed our pass mark (0.2 eV and 25%, with differences under 50% off and 85% right in sign). RPBE met it. Trends between faces are barely tested. No measured case had a halogen, a precursor or a large ligand, or was on Mo or a silicide.", "That check is of clean faces. Among spectators only two values were checked, water's binding among O on Ru and CO's barrier to burning among O on Rh (with 0.44 of a layer, against the measured 0.5), and the mean absolute error was 0.18 eV (20% of the mean size) in rev-vdW-DF2, 0.33 (37%) in r²SCAN+rVV10, 0.18 (21%) in optB88-vdW and 0.27 (30%) in RPBE. These are too few for a pass.", "A lower arrangement may exist. A fragment that is no step's reactant has seldom had such a start.", "Of 161 random states and tops on covered faces, a search twice as long from another seed found one lower by over 0.1 eV for 29 (18%), by 1.12 eV at most, and only a higher one for 25. It found one for 1 of the 2 that had none.", "In 14 random cases with no spin in the narrower cells, VASP's r²SCAN+rVV10 gave the saddles' heights over their two ends within 0.008 eV of this program's on average (1.0% of their mean size), and 0.04 eV at worst."], "outcome": "On the lowest proposed path DFT found no saddle, and its start relaxed straight to the products. The top is no stationary point: DFT relaxed it with its reacting coordinates held where PET-MAD's path was highest, and with springs on any other bond within the adsorbate that was about to part.", "top_above_the_free_molecule_eV": {"covered": {"rev-vdW-DF2": -6.79, "r²SCAN+rVV10": -7.72, "optB88-vdW": -6.36, "RPBE": -5.35, "range": "2.37 eV, 36% of their mean size (1.36 eV without RPBE)", "signs": "agree"}, "clean": {"rev-vdW-DF2": -0.04, "r²SCAN+rVV10": -0.08, "optB88-vdW": -0.02, "RPBE": 1.01}}, "in_rev-vdW-DF2": {"apart": {"SiH3*": "Si to 3 W; H to 1 W (×2)"}, "along_the_path": {"top": {"eV_against_the_top_on_the_structures_mesh": 0.0, "parting_Si1–Si5_Å": 2.79, "bonded": "Si to 4 W; H to 1 W (×5); Si to 2 W; Si to 3 W"}, "after": {"eV_against_the_top_on_the_structures_mesh": -0.55, "parting_Si1–Si5_Å": 3.38, "bonded": "Si to 4 W; H to 1 W (×5); Si to 3 W (×2)"}}, "at_the_top": {"bonds_to_the_slab_Å": {"Si1–W(l)": [2.48, 2.62, 2.64, 2.95], "H2–W(l)": [1.82], "H4–W(l)": [1.79], "Si5–W(l)": [2.35, 2.59], "H6–W(l)": [1.87], "Si8–W(l)": [2.51, 2.53, 2.6], "H9–W(l)": [1.86], "H10–W(l)": [1.81]}, "own_bonds_Å": {"Si1–H2": 1.77, "Si1–H3": 1.5, "Si1–H4": 1.77, "Si1–Si5": 2.79, "Si5–H6": 1.7, "Si5–H7": 1.5, "Si8–H9": 1.75, "Si8–H10": 1.73, "Si8–H11": 1.5}, "bader_charge_e": -1.32, "bader_charges_e": {"Si1": 1.1, "Si5": 0.96, "Si8": 1.18}, "work_function_eV": {"the_layer_alone": 4.53, "with_it": 4.57}, "wavenumbers_cm-1": "68i 139 182 213 218 246 315 324 329 344 356 387 399 489 512 571 576 610 651 700 957 966 994 1080 1197 1506 1520 1619 1626 1731 2103 2124 2128", "structure_Å": "Si1 0.00 0.00 3.93; H2 0.54 1.68 4.03; H3 0.02 0.11 5.42; H4 -1.49 -0.91 4.25; Si5 2.58 -1.03 4.23; H6 4.13 -1.73 4.24; H7 2.49 -1.07 5.72; Si8 1.96 -4.74 3.69; H9 0.41 -4.16 4.25; H10 1.95 -6.47 3.72; H11 2.53 -4.74 5.07; W(l) -0.82 0.63 1.17; W(l) 1.43 -1.02 2.18; W(l) 1.16 1.74 2.31; W(l) -1.79 -1.30 2.53; W(l) 4.19 -1.87 2.38; W(l) 2.45 -3.54 1.54; W(l) 1.46 -6.64 1.98; W(l) -0.18 -4.15 2.49"}}, "notes": ["Si3H8* has no energy on this layer, as no state was found in which both stay whole.", "SiH3SiH2* has no energy on this layer, as no state was found in which both stay whole.", "Past the top further bonds part, to give SiH3SiH2* + SiH2* + H*, so the path doesn't end at the equation's products."], "doubts": ["Some of these results are doubtful; see the notes after them."], "notes_on_the_results": {"doubts": ["In rev-vdW-DF2 1 of 5 starts of SiH3* didn't stay as they were. The lowest of those became SiH* + 2 H*, 0.40 eV below the given state, which may be short-lived.", "The layer itself may not last. In rev-vdW-DF2 a structure of it in which a copy rose out of contact with the slab lay 0.14 eV lower, and was set aside."]}, "run_times": ["a search for a fragment's layers with the learned potential PET-MAD (112 atoms): 5,081 s on 16 vCPUs (AMD EPYC).", "anneals by molecular dynamics, and relaxations with a learned potential, and not DFT (107 atoms): 39 s on one shared H100.", "relaxations with a learned potential, and not DFT (107 atoms): 2 s on one shared H100.", "rev-vdW-DF2 relaxation of a slab in our DFT code, 5 runs (107 atoms): 106 to 256 s each on 16 vCPUs (AMD EPYC).", "rev-vdW-DF2 single point on a slab in our DFT code, with a search for lower electronic states, 4 runs (107 to 118 atoms): 27 to 1,056 s each on 16 vCPUs (AMD EPYC, Intel Xeon).", "a search for a fragment's poses with the learned potential PET-MAD (118 atoms): 2,422 s on 16 vCPUs (Intel Xeon).", "a search for a step's saddles with the learned potential PET-MAD (118 atoms): 2,306 s on 16 vCPUs (Intel Xeon).", "rev-vdW-DF2 search for a saddle and its ends in our DFT code, with the learned potential PET-MAD choosing the steps (118 atoms): 1,597 s on 16 vCPUs (Intel Xeon).", "r²SCAN+rVV10 single point on a slab in our DFT code, with a search for lower electronic states, 2 runs (107 to 118 atoms): 157 to 396 s each on 16 vCPUs (AMD EPYC, Intel Xeon).", "optB88-vdW single point on a slab in our DFT code, with a search for lower electronic states, 2 runs (107 to 118 atoms): 53 to 80 s each on 16 vCPUs (AMD EPYC).", "RPBE single point on a slab in our DFT code, with a search for lower electronic states, 2 runs (107 to 118 atoms): 47 to 64 s each on 16 vCPUs (AMD EPYC, Intel Xeon).", "rev-vdW-DF2 force constants of an adsorbate by finite differences in our DFT code, 2 runs (118 atoms): 673 to 700 s each on 16 vCPUs (Intel Xeon)."]}